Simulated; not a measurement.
{"formula": "Ge4TeSe3", "space_group": "Pmn2_1", "property": "large polarons", "method": {"name": "r²SCAN+rVV10, by Fröhlich's model and Feynman's solution of it, from the band masses, the Born charges and the vibrations at Γ, with the response to a field in r²SCAN", "program": "dft", "known_error": "In our tests on six simple semiconductors and halides, the electrons' coupling lay within 20% of the value that follows from measurements in five (listed by Devreese, arXiv:cond-mat/0004497) and was half of it in CuCl (whose measured phonon we took from memory), and holes, edges of d or f bands and compounds of Pb, Bi or Po weren't tested."}, "notes": ["Spin–orbit coupling is left out. Where an edge is made of the levels of Te or Se, other than s levels, it can change that carrier's mass severalfold, and the other values change with the mass.", "Masses are in electron masses, at the polar phonons' energy from each band edge, and α is the Fröhlich coupling. The model leaves out short-range forces, which can trap a carrier whatever its α.", "Here k is in the reciprocal vectors of the cell that is given.", "The remaining notes are on the crystal's structure and ground state.", "Without spin–orbit coupling, a narrow gap in r²SCAN+rVV10 of a compound of Sb, Te, Hg or Tl can be too wide as well as too narrow."], "caution": "Some of these results are doubtful; see the notes after them.", "values": {"electron_frohlich_coupling": null, "electron_polaron_binding_meV": null, "electron_polaron_mass_m_e": null, "hole_frohlich_coupling": null, "hole_polaron_binding_meV": null, "hole_polaron_mass_m_e": null, "mean_longitudinal_polar_phonon_meV": null}, "structure": {"cell": {"a": 11.43, "b": 5.817, "c": 5.823}, "sites": [["Ge", "2a", 0, 0.2087, 0], ["Ge", "2a", 0, 0.7597, 0.4687], ["Ge", "4b", 0.2452, 0.712, 0.9689], ["Te", "2a", 0, 0.2449, 0.5223], ["Se", "2a", 0, 0.7632, 0.0276], ["Se", "4b", 0.2495, 0.2698, 0.0242]], "relaxed_in": "r²SCAN+rVV10", "starting_structure": "a calculated one from the Alexandria database"}, "ground_state": {"method": "r²SCAN+rVV10", "program": "dft", "energy_above_hull_meV_per_atom": 69, "magnetic_order": "none"}, "notes_on_the_results": {"notes": ["A vibration at Γ is imaginary, at 59i cm⁻¹, so the crystal would distort. That vibration's kinetic energy is 71% Ge and 28% Se.", "ε∞ is 29.97. What follows is for the undistorted crystal, and leaves out any vibration that stays imaginary with the long wave's own field. By the others, 1/ε∞ − 1/ε₀, as a mean over directions, is 0.0211. The longitudinal polar modes that screen most lie between 15 and 24 meV. Of all this, only ε∞ counts as a value.", "Electrons, at a point near k = (0, 0.5, 0.45): the conductivity mass is 0.36, and α uses ⟨√m⟩² = 0.35. Summed over the polar modes, α is 0.32, and with a mean phonon of 20 meV the length √(ħ/2mω) is 23.1 Å. The polaron is bound by 6.6 meV, and its mass is 0.38. With the band's anisotropy, the coupling is taken to add to the polaron's mass as α = 0.36 would in a round band. By direction and band, the masses run from about 0.21 to 0.94 or more, so one mass stands for them only roughly. None of these numbers for the electrons counts as a value, since the crystal would distort.", "Holes, at a point near k = (0.21, 0.4, 0.02): the conductivity mass is 0.15, and α uses ⟨√m⟩² = 0.20. Summed over the polar modes, α is 0.24, and with a mean phonon of 21 meV the length √(ħ/2mω) is 30.3 Å. The polaron is bound by 5.1 meV, and its mass is 0.16. With the band's anisotropy, the coupling is taken to add to the polaron's mass as α = 0.35 would in a round band. By direction and band, the masses run from about 0.066 to 1.5 or more, so one mass stands for them only roughly. At 0.37 Å⁻¹ from this edge the band is still within 0.05 eV of it, where even the heaviest fitted mass would put it 0.36 eV away. So the band is flatter along that way than the model takes it to be, or has another valley there, and these carriers' values are rough. Another valley at Γ, 0.14 eV further from the gap, is left out. None of these numbers for the holes counts as a value, since the crystal would distort.", "With so narrow a calculated gap, ε∞ and a light band's mass can be far off, and the polarons' values with them."]}, "run_times": {"this_property": ["r²SCAN+rVV10 finite-difference Γ-point phonons with their ground state (16 atoms, 100 k-points): 5.5 min on 16 vCPUs (AMD EPYC).", "r²SCAN DFPT permittivity and Born charges with their ground state (16 atoms, 100 k-points, 800-point k-mesh for the density and further k-points of its own for the field's response): 52 s on one H100 GPU.", "r²SCAN+rVV10 single point with band energies, 2 runs (16 atoms, 64 k-points): 42 s (bands at 106 k-points) and 98 s (bands at 393 k-points) on 16 vCPUs (AMD EPYC).", "r²SCAN+rVV10 single point with band energies, 4 runs (16 atoms, 64 k-points): from 31 s to 34 s (both of those: bands at 1 k-point) on 4 vCPUs (AMD EPYC), summing to 2.2 min.", "Together these used 2.2 vCPU-hours and 52 s of an H100."]}}